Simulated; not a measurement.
{"formula": "Hf2NiSi2", "space_group": "P4/mbm", "property": "plasma frequency and Fermi velocity", "method": {"name": "r²SCAN", "program": "The DFT code and BoltzTraP2 26.3.1", "known_error": "In our tests on 28 metals, its plasma frequencies missed the measured ones by 13% in the median and were mostly too high, most of all in the magnets Fe and FeSn, at 1.7 and 2.6 times the measured."}, "notes": ["BoltzTraP2 interpolated the bands from 135 irreducible k-points. The sums over the Fermi surface are at 300 K, without spin–orbit coupling. The plasma frequency is Drude's, unscreened. All electrons are taken to have one mean free path λ, which isn't calculated. Correlations that make electrons heavier are left out."], "caution": "The crystal's structure or ground state is in some doubt; see the notes after the results.", "structure": {"cell": {"a": 6.181, "c": 4.062}, "sites": [["Hf", "4g", 0.1722, 0.6722, 0], ["Ni", "2b", 0, 0, 0.5], ["Si", "4h", 0.3654, 0.8654, 0.5]], "relaxed_in": "r²SCAN", "starting_structure": "a calculated one from the Alexandria database"}, "values": {"plasma_frequency_eV": 2.82, "rms_fermi_velocity_1e5_m_per_s": 3.61, "resistivity_times_mean_free_path_1e-16_ohm_m2": 25.1, "lowest_plasma_frequency_eV": 2.78, "highest_plasma_frequency_eV": 2.88, "resistivity_times_mean_free_path_along_best_axis_1e-16_ohm_m2": 24.0, "resistivity_times_mean_free_path_along_worst_axis_1e-16_ohm_m2": 27.6}, "ground_state": {"method": "r²SCAN", "program": "dft", "energy_above_hull_meV_per_atom": 115, "magnetic_order": "none"}, "notes_on_the_results": {"notes": ["The plasma frequency is 2.78 eV in the ab plane and 2.88 along c, with a root mean square of 2.82. On their own k-mesh, these sums have 0.36 states per eV and atom at the Fermi level.", "The resistivity times λ is 24.0 × 10⁻¹⁶ Ω m² in the ab plane and 27.6 along c, with a harmonic mean of 25.1.", "The remaining notes are on the crystal's structure and ground state.", "The crystal lies 115 meV per atom above another structure of this formula, one from Alexandria in space group C2/m."]}, "run_times": {"this_property": ["r²SCAN single point with band energies (10 atoms, 300 k-points, bands at 60 k-points): 22 s on 4 vCPUs (Intel Xeon).", "r²SCAN single point with band energies, 2 runs (10 atoms, 300 k-points): 18 s (bands at 135 k-points) and 18 s (bands at 320 k-points) on 16 vCPUs (Intel Xeon).", "BoltzTraP2, band interpolation and Boltzmann transport, 2 runs (10 atoms, 5 bands): 3 s (60 irreducible k-points) and 3 s (135 irreducible k-points) on 4 vCPUs (Intel Xeon).", "Together these used 11 vCPU-minutes."]}}